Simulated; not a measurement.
{"formula": "C5H7BrO2", "space_group": "P2_12_12_1", "property": "relaxed structure and formation energy", "method": {"name": "r²SCAN+rVV10", "program": "dft", "known_error": "On molecular and organic crystals with hydrogen in our tests, none with a Hubbard U, it put 14 formation energies 0.1 eV per atom below their measured enthalpies, and made volumes 5% too small, on average."}, "notes": ["The hull is built from a list of measured and predicted phases of these elements, in the same method. Most of those were relaxed by a learned potential and then loosely by DFT, which in a few left the potential's cell as it was.", "The formation energy leaves out zero-point energy, which matters with so much hydrogen.", "The cohesive energy is relative to free atoms, and not to free molecules.", "An organic compound can lie far above the hull and still keep, since its bonds change only over high barriers.", "The groups are judged by their atoms' distances, and leave out bonds to metals.", "A label such as C1 counts that element's sites, in the structure's order.", "The formation energy is relative to graphite, H₂ molecules, O₂ molecules and solid Br₂.", "Our list of phases has no other structure of this formula, so none was compared.", "In a crystal of molecules, the gap in r²SCAN+rVV10 was typically 35 to 45% narrower than by G₀W₀ in our tests."], "structure": {"cell": {"a": 4.182, "b": 11.285, "c": 12.328}, "sites": [["C", "4a", 0.0034, 0.0823, 0.0385], ["C", "4a", 0.012, 0.2384, 0.1624], ["C", "4a", 0.0903, 0.9903, 0.1246], ["C", "4a", 0.1201, 0.1602, 0.2567], ["C", "4a", 0.2407, 0.9566, 0.7213], ["H", "4a", 0.0884, 0.6381, 0.1932], ["H", "4a", 0.1299, 0.4496, 0.3453], ["H", "4a", 0.1423, 0.5415, 0.5246], ["H", "4a", 0.1371, 0.8109, 0.3081], ["H", "4a", 0.207, 0.7944, 0.8084], ["H", "4a", 0.2204, 0.1194, 0.0017], ["H", "4a", 0.2197, 0.2749, 0.1198], ["O", "4a", 0.0267, 0.006, 0.7703], ["O", "4a", 0.1799, 0.6731, 0.4122], ["Br", "4a", 0.17, 0.1385, 0.557]], "relaxed_in": "r²SCAN+rVV10", "before_relaxation": {"source": "a measured one from the Crystallography Open Database", "space_group": "P2_12_12_1", "cell": {"a": 4.314, "b": 11.327, "c": 12.558}, "sites": [["C", "4a", 0.0317, 0.0807, 0.039], ["C", "4a", 0.0407, 0.2356, 0.1623], ["C", "4a", 0.1044, 0.9876, 0.1232], ["C", "4a", 0.1288, 0.1559, 0.2556], ["C", "4a", 0.2327, 0.9602, 0.7197], ["H", "4a", 0.055, 0.646, 0.211], ["H", "4a", 0.078, 0.454, 0.354], ["H", "4a", 0.092, 0.551, 0.52], ["H", "4a", 0.094, 0.798, 0.321], ["H", "4a", 0.206, 0.796, 0.808], ["H", "4a", 0.214, 0.114, 0.012], ["H", "4a", 0.228, 0.263, 0.136], ["O", "4a", 0.0242, 0.009, 0.7659], ["O", "4a", 0.1455, 0.6729, 0.4135], ["Br", "4a", 0.1615, 0.1398, 0.5586]]}}, "values": {"formation_energy_eV_per_atom": -0.3, "energy_above_hull_meV_per_atom": 239, "cohesive_energy_eV_per_atom": 4.44, "band_gap_eV": 3.99, "gap_is_direct": false, "least_direct_gap_eV": 4.14, "density_g_per_cm3": 2.04, "volume_Å3_per_atom": 9.7, "magnetic_order": "none", "covalent_groups_of_non_metals_per_formula_unit": {"C5H7BrO2": 1}, "dimensions_of_bonding": 0, "is_polar": false, "nearest_neighbours_Å": {"C–H": 1.09, "C–O": 1.21, "C–Br": 1.95}, "neighbours": {"C1 and C2": "2 H at 1.09 to 1.10 Å (109° apart), 1 O at 1.42 to 1.43 Å and 1 C at 1.53 Å (O–C–C 109 to 111°)", "C3": "1 H at 1.09 Å, 2 C at 1.51 and 1.53 Å (C–C–C 113°) and 1 Br at 1.95 Å", "C4": "2 H at 1.09 and 1.10 Å (108° apart) and 2 C at 1.51 and 1.53 Å (C–C–C 114°)", "C5": "1 O at 1.21 Å and 2 C at 1.51 Å", "H1, H2, H3, H4, H5, H6 and H7": "1 C at 1.09 to 1.10 Å", "O1": "1 C at 1.21 Å", "O2": "2 C at 1.42 and 1.43 Å (110° apart)", "Br": "1 C at 1.95 Å"}, "lowest_mixture_of_other_formulas": [{"formula": "(H3O)Br·2H2O", "space_group": "Cc", "share_of_atoms": 0.367, "formation_energy_eV_per_atom": -0.978, "structure_is_from": "the Materials Project"}, {"formula": "C", "share_of_atoms": 0.3}, {"formula": "CH4", "space_group": "I-43m", "share_of_atoms": 0.167, "formation_energy_eV_per_atom": -0.258, "structure_is_from": "the Materials Project"}, {"formula": "(H3O)Br", "space_group": "R3m", "share_of_atoms": 0.167, "formation_energy_eV_per_atom": -0.827, "structure_is_from": "the Materials Project"}], "energy_above_that_mixture_meV_per_atom": 239}, "measured": ["Measured at 100 K: a = 4.314 Å, b = 11.327 Å and c = 12.558 Å (Chemical Communications, 2005; COD 7100267). The relaxed volume is 5.2% smaller. In the measured cell, the relaxed fractional coordinates put every atom but H within 0.15 Å of its measured place, and every H within 0.29 Å. A measured place of H is often rough, above all where it was found with X-rays, which hardly see H and put it too near the atom that it is bonded to.", "Measured: volume 10.23 Å³/atom (100 K, diffraction)."], "notes_on_the_results": {"notes": ["DFT reaches this structure both by itself and after a learned potential has taken the relaxation's first steps. No distortion of lower symmetry was looked for, except any that an order of spins or orbitals brings, so the crystal may be unstable against one.", "Its volume ends 5% smaller than in the measured structure from which it began. The calculation leaves out thermal and zero-point expansion.", "The strongest bonds, judged by their lengths, form separate C₅H₇O₂Br groups, and the shortest contact between those is H–O at 2.24 Å. Between atoms other than H it is C–O at 3.14 Å.", "The relaxed crystal is itself among the listed phases, and the Materials Project or the COD lists a sample in its space group.", "No moments survive from a start with parallel spins.", "The band gap is indirect, from the zone-boundary point k = (0.5, 0, 0) to Γ. The least direct gap lies at a point near k = (0.44, 0, 0). Here k is in the reciprocal axes of the conventional cell."]}, "run_times": {"relaxation_and_ground_state": ["The learned potential PET-MAD, first guess at the structure, which DFT may not use (60 atoms): 23 s on 4 vCPUs (AMD EPYC).", "r²SCAN+rVV10 single point, 2 runs (60 atoms, 20 k-points, spin-polarised): 91 s to 1.7 min each on 16 vCPUs (AMD EPYC).", "r²SCAN+rVV10 relaxation, 4 runs (60 atoms): from 73 s (12 k-points, 6 steps) to 4.5 min (20 k-points, 15 steps) on 16 vCPUs, summing to 9.8 min.", "r²SCAN+rVV10 single point with band energies, 3 runs (60 atoms, 20 k-points): from 22 s (bands at 8 k-points) to 81 s (bands at 43 k-points) on 16 vCPUs, summing to 2.3 min.", "Together these used 4.1 vCPU-hours."]}}